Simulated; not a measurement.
{"formula": "MgGa2SnO6", "space_group": "R3", "property": "infrared spectrum", "method": {"name": "r²SCAN, from the harmonic vibrations at Γ and the Born charges", "program": "dft", "known_error": "In our tests of r²SCAN on 200 measured infrared and Raman lines of 41 crystals, half of the frequencies were within 1.6% and nine in ten within 7%, soft ones worst, but no intensity was compared with a measurement."}, "notes": ["By symmetry, the optical modes are 9A + 9E, seen in both Raman and infrared spectra.", "Only a few kinds of bond are examined in naming a mode's motion, so it may also stretch others.", "The lines are at their harmonic, transverse frequencies. Stability away from Γ wasn't calculated. Intensities are areas, averaged over directions and for a mole of the formula as it's written. A relative one has the largest as 100. Brackets give the direction of the field that is absorbed. Only the main shares of the kinetic energy are given.", "The values leave out spin–orbit coupling.", "The remaining notes are on the crystal's structure and ground state.", "The gap in r²SCAN is typically 20 to 30% too narrow, by our tests."], "structure": {"cell": {"a": 5.12, "c": 13.753}, "sites": [["Mg", "3a", 0, 0, 0], ["Ga", "3a", 0, 0, 0.2129], ["Ga", "3a", 0, 0, 0.7105], ["Sn", "3a", 0, 0, 0.5014], ["O", "9b", 0.0378, 0.3553, 0.7733], ["O", "9b", 0.0427, 0.6855, 0.2727]], "relaxed_in": "r²SCAN", "starting_structure": "a calculated one from the Alexandria database"}, "values": {"infrared_active_lines": 18, "strongest_line_cm-1": 479, "its_intensity_km_per_mol": 2002, "total_intensity_km_per_mol": 6947, "highest_polar_longitudinal_frequency_cm-1": 711, "lines": [{"frequency_cm-1": 162, "symmetry": "A (∥ c)", "relative_intensity": 0, "raman_active": true, "kinetic_energy": "Ga 64%, Sn 29%"}, {"frequency_cm-1": 204, "symmetry": "E (⊥ c)", "relative_intensity": 0, "raman_active": true, "kinetic_energy": "Ga 68%, Sn 16%"}, {"frequency_cm-1": 230, "symmetry": "A (∥ c)", "relative_intensity": 22, "raman_active": true, "kinetic_energy": "Ga 64%, O 20%"}, {"frequency_cm-1": 244, "symmetry": "E (⊥ c)", "relative_intensity": 7, "raman_active": true, "kinetic_energy": "Ga 51%, Sn 29%, O 17%"}, {"frequency_cm-1": 285, "symmetry": "E (⊥ c)", "relative_intensity": 21, "raman_active": true, "kinetic_energy": "O 79%"}, {"frequency_cm-1": 290, "symmetry": "A (∥ c)", "relative_intensity": 52, "raman_active": true, "kinetic_energy": "O 62%, Mg 18%, Sn 16%"}, {"frequency_cm-1": 330, "symmetry": "E (⊥ c)", "relative_intensity": 11, "raman_active": true, "kinetic_energy": "O 48%, Mg 42%"}, {"frequency_cm-1": 355, "symmetry": "A (∥ c)", "relative_intensity": 1, "raman_active": true, "kinetic_energy": "Mg 54%, Ga 28%"}, {"frequency_cm-1": 366, "symmetry": "E (⊥ c)", "relative_intensity": 42, "raman_active": true, "kinetic_energy": "O 52%, Mg 34%"}, {"frequency_cm-1": 431, "symmetry": "E (⊥ c)", "relative_intensity": 35, "raman_active": true, "kinetic_energy": "O 83%", "motion": "stretches Ga–O"}, {"frequency_cm-1": 435, "symmetry": "A (∥ c)", "relative_intensity": 2, "raman_active": true, "kinetic_energy": "O 95%"}, {"frequency_cm-1": 479, "symmetry": "E (⊥ c)", "relative_intensity": 100, "raman_active": true, "kinetic_energy": "O 88%", "motion": "stretches Sn–O and Ga–O"}, {"frequency_cm-1": 507, "symmetry": "A (∥ c)", "relative_intensity": 28, "raman_active": true, "kinetic_energy": "O 97%", "motion": "stretches Ga–O"}, {"frequency_cm-1": 549, "symmetry": "E (⊥ c)", "relative_intensity": 9, "raman_active": true, "kinetic_energy": "O 97%", "motion": "stretches Ga–O"}, {"frequency_cm-1": 551, "symmetry": "A (∥ c)", "relative_intensity": 8, "raman_active": true, "kinetic_energy": "O 95%", "motion": "stretches Sn–O"}, {"frequency_cm-1": 627, "symmetry": "A (∥ c)", "relative_intensity": 0, "raman_active": true, "kinetic_energy": "O 99%", "motion": "stretches Ga–O and Sn–O"}, {"frequency_cm-1": 659, "symmetry": "E (⊥ c)", "relative_intensity": 5, "raman_active": true, "kinetic_energy": "O 97%", "motion": "stretches Ga–O and Sn–O"}, {"frequency_cm-1": 676, "symmetry": "A (∥ c)", "relative_intensity": 1, "raman_active": true, "kinetic_energy": "O 99%", "motion": "stretches Ga–O"}]}, "ground_state": {"method": "r²SCAN", "program": "dft", "energy_above_hull_meV_per_atom": 59, "magnetic_order": "none"}, "notes_on_the_results": {"notes": ["The Born charges, as means over directions and each element's atoms, are 2.17 for Mg, 3.30 for Ga, 3.91 for Sn and −2.11 for O. A line's dipole needn't follow from the mean Born charges, since their principal values run from −2.66 to −1.59 for O."]}, "run_times": {"this_property": ["r²SCAN DFPT Γ-point phonons, permittivity and Born charges with their ground state (10 atoms, 98 k-points, further k-points of its own for the field's response): 18 s on 16 vCPUs (Intel Xeon)."]}}